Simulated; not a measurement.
{"formula": "Pr2Zn3Ge6", "space_group": "Cmcm", "property": "Bader charges", "method": {"name": "r²SCAN, with Bader's analysis of the density", "program": "our DFT code", "known_error": "In our tests on ten compounds of lanthanides with 4f in the core, our DFT code's charge on the lanthanide was 0.03 to 0.08 e higher than VASP's, and no other element's differed by more."}, "notes": ["Sites are numbered by element in the order of the structure's list, and are given only where an element's atoms differ by 0.05 e or more.", "A Bader charge is not an oxidation state: in a salt it's usually smaller, and in an alloy it also counts how the atoms share the space.", "Our own script averages the atoms' charges, and gives any maximum of the density on a bond between two like atoms of a non-metal or metalloid to those atoms.", "Electrons between the atoms, as in an electride, count as an atom's unless the density has a maximum there.", "The remaining notes are on the crystal's structure and ground state.", "Pr is calculated as trivalent, with its 4f electrons held in the core, so their moment and levels are left out. Its PAW file is pslibrary's, regenerated with an added f projector that was set by agreement with VASP."], "values": {"mean_charges_e": {"Pr": 1.49, "Zn": 0.11, "Ge": -0.55}, "charges_of_unlike_sites_e": {"Ge1": -1.05, "Ge2": -1.02, "Ge3": -0.31}, "mean_basin_volumes_Å3": {"Pr": 20.8, "Zn": 15.3, "Ge": 22.0}}, "structure": {"cell": {"a": 5.947, "b": 24.831, "c": 5.941}, "sites": [["Pr", "4c", 0, 0.1065, 0.25], ["Pr", "4c", 0, 0.3937, 0.25], ["Zn", "4c", 0, 0.6605, 0.25], ["Zn", "8e", 0.2383, 0, 0], ["Ge", "4c", 0, 0.5584, 0.25], ["Ge", "4c", 0, 0.9339, 0.25], ["Ge", "16h", 0.2143, 0.2017, 0.5355]], "relaxed_in": "r²SCAN", "starting_structure": "a measured one from the Crystallography Open Database"}, "ground_state": {"method": "r²SCAN", "program": "our DFT code", "energy_above_hull_meV_per_atom": 4, "magnetic_order_without_4f_moments": "none"}, "run_times": {"this_property": ["Our DFT code, r²SCAN single point with Bader charges (22 atoms, 196 k-points): 42 s on 16 vCPUs (AMD EPYC)."]}}